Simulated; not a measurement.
{"formula": "Sr3Ga4O9", "space_group": "P-1", "property": "core-level shift in X-ray photoemission", "of": {"line": "O 1s", "reference": "IrO₂, in space group 136"}, "method": {"name": "r²SCAN without spin–orbit coupling, with a core electron taken out of one atom in a supercell of 64 atoms, and the valence electrons relaxed (ΔSCF). Our own script subtracts the reference crystal's result", "program": "VASP 6.6.1, with our DFT code and pydefect 0.10.1 for a charged supercell's images", "known_error": "In our tests on 16 lines of oxides with a gap, 11 shifts were 0.4 to 1.5 eV above the measured ones, by 1.1 on average, and the others, which were Ti's and those of the narrow-gap Bi₂O₂Se, were up to 0.8 below them."}, "notes": ["The hole leaves the supercell charged. The screening part includes a correction of +0.65 eV for its periodic images, with the electrons' permittivity of 3.1 to 3.2 that our DFT code gives in r²SCAN.", "Counted from the valence band's top, as the known error's measurements of such crystals are too, a shift tells as much of that top as of the atom's charge. Counted from the Fermi level, as most spectra are, the line would lie higher by up to that top's real distance from the conduction band. The top is r²SCAN's, whose error differs between kinds of state, so a small shift between two crystals with unlike tops may be the functional's.", "The sites of O are numbered as the structure lists them, and a value without a site is the mean over its atoms.", "A positive shift is a higher binding energy than the reference's. The initial-state part is from the level's depth in the ground state, and the screening part is positive where the hole is screened less well than in the reference. Satellites, vibrations and surfaces are left out.", "The level's depth is from the crystal's own cell, and the screening part from two runs of the supercell with the same settings, with the hole and without. There the hole's atom is a species of its own, and the others may have softer PAW files.", "The reference was calculated at its measured structure.", "The remaining notes are on the crystal's structure and ground state.", "The gap in r²SCAN is typically 20 to 30% too narrow, by our tests."], "structure": {"cell": {"a": 6.752, "b": 8.037, "c": 9.721, "alpha": 85.1, "beta": 72.56, "gamma": 74.36}, "sites": [["Sr", "2i", 0.0587, 0.0521, 0.1889], ["Sr", "2i", 0.1855, 0.5684, 0.177], ["Sr", "2i", 0.3132, 0.2148, 0.4605], ["Ga", "2i", 0.2511, 0.7496, 0.4434], ["Ga", "2i", 0.3355, 0.5515, 0.7336], ["Ga", "2i", 0.3906, 0.1709, 0.8006], ["Ga", "2i", 0.4388, 0.8055, 0.919], ["O", "2i", 0.0195, 0.8168, 0.3761], ["O", "2i", 0.206, 0.3734, 0.7632], ["O", "2i", 0.2171, 0.7409, 0.6383], ["O", "2i", 0.2425, 0.0155, 0.8984], ["O", "2i", 0.292, 0.2423, 0.2027], ["O", "2i", 0.3016, 0.6359, 0.9123], ["O", "2i", 0.377, 0.5223, 0.371], ["O", "2i", 0.4104, 0.801, 0.1143], ["O", "2i", 0.4368, 0.8973, 0.3849]], "relaxed_in": "r²SCAN", "starting_structure": "a calculated one from the Materials Project"}, "values": {"binding_energy_from_the_valence_band_top_eV": 528.23, "binding_energy_shift_eV": -1.77, "initial_state_part_eV": -3.73, "screening_part_eV": 1.96, "binding_energy_from_the_valence_band_top_by_site_eV": {"O1": 527.41, "O2": 528.52, "O3": 528.38, "O4": 528.63, "O5": 527.65, "O6": 528.32, "O7": 528.33, "O8": 528.41, "O9": 528.39}, "binding_energy_shift_by_site_eV": {"O1": -2.59, "O2": -1.48, "O3": -1.62, "O4": -1.37, "O5": -2.35, "O6": -1.68, "O7": -1.67, "O8": -1.59, "O9": -1.61}, "initial_state_part_by_site_eV": {"O1": -4.48, "O2": -3.5, "O3": -3.63, "O4": -3.31, "O5": -4.22, "O6": -3.64, "O7": -3.62, "O8": -3.57, "O9": -3.58}, "screening_part_by_site_eV": {"O1": 1.89, "O2": 2.02, "O3": 2.01, "O4": 1.94, "O5": 1.87, "O6": 1.96, "O7": 1.95, "O8": 1.98, "O9": 1.97}, "counted_from": "the valence band's top", "reference_counted_from": "the Fermi level"}, "ground_state": {"method": "r²SCAN", "program": "our DFT code", "energy_above_hull_meV_per_atom": 0, "magnetic_order": "none"}, "run_times": {"this_property": ["Our DFT code, r²SCAN DFPT permittivity and Born charges with their ground state (32 atoms, 24 k-points, further k-points of its own for the field's response): 49 s on 16 vCPUs (AMD EPYC).", "pydefect, image-charge correction: 2 s on 4 vCPUs (Intel Xeon).", "Its runs, timed or not, include those on its reference."]}}